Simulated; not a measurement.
{"formula": "MgZrRhGa", "space_group": "F-43m", "property": "relaxed structure and formation energy", "method": {"name": "r²SCAN", "program": "dft", "known_error": "On alloys and other crystals with few anions or none in our tests, it missed measured formation enthalpies by 0.05 eV per atom and volumes by 1.5% on average. Its competing phases and elements may have used any of our builds. Put on one zero, their energies agreed within 0.13 meV per atom in nine of ten, but about one magnetic run in fifty ended in another state."}, "notes": ["A learned potential took the relaxation's first steps, and DFT finished it. No distortion of lower symmetry was looked for, except any that an order of spins or orbitals brings, so the crystal may be unstable against one.", "The hull is built from a list of measured and predicted phases of these elements, in the same method. Most of those were relaxed by a learned potential and then loosely by DFT, which in a few left the potential's cell as it was.", "In our tests the cohesive energies of 22 transition metals missed by 0.4 eV per atom on average, and a compound carries its elements' errors in proportion.", "The states at the Fermi level are averaged over about 0.1 eV.", "Our list of phases has no other structure of this formula, so none was compared."], "structure": {"cell": {"a": 6.478}, "sites": [["Mg", "4a", 0, 0, 0], ["Zr", "4b", 0.5, 0.5, 0.5], ["Rh", "4c", 0.25, 0.25, 0.25], ["Ga", "4d", 0.75, 0.75, 0.75]], "relaxed_in": "r²SCAN", "before_relaxation": {"source": "a calculated one from the Alexandria database", "space_group": "F-43m", "cell": {"a": 6.526}, "sites": [["Mg", "4a", 0, 0, 0], ["Zr", "4b", 0.5, 0.5, 0.5], ["Rh", "4c", 0.25, 0.25, 0.25], ["Ga", "4d", 0.75, 0.75, 0.75]]}}, "values": {"formation_energy_eV_per_atom": -0.598, "energy_above_hull_meV_per_atom": 100, "cohesive_energy_eV_per_atom": 4.52, "band_gap_eV": 0.0, "states_at_fermi_level_per_eV_per_atom": 0.54, "unenhanced_sommerfeld_coefficient_mJ_per_K2_per_mol_of_atoms": 1.26, "density_g_per_cm3": 7.04, "volume_Å3_per_atom": 16.99, "magnetic_order": "none", "dimensions_of_bonding": 3, "is_polar": false, "nearest_neighbours_Å": {"Mg–Ga": 2.81, "Zr–Rh": 2.81}, "neighbours": {"Mg": "4 Ga at 2.81 Å, 4 Rh at 2.81 Å and 6 Zr at 3.24 Å", "Zr": "4 Rh at 2.81 Å, 4 Ga at 2.81 Å and 6 Mg at 3.24 Å", "Rh": "4 Zr at 2.81 Å, 4 Mg at 2.81 Å and 6 Ga at 3.24 Å", "Ga": "4 Mg at 2.81 Å, 4 Zr at 2.81 Å and 6 Rh at 3.24 Å"}, "lowest_mixture_of_other_formulas": [{"formula": "Mg3RhGa", "space_group": "Cmcm", "share_of_atoms": 0.312, "formation_energy_eV_per_atom": -0.434, "structure_is_by_analogy": true}, {"formula": "ZrGa", "space_group": "I4_1/amd", "share_of_atoms": 0.25, "formation_energy_eV_per_atom": -0.724, "structure_is_from": "the Materials Project"}, {"formula": "MgZrRh2", "space_group": "Fm-3m", "share_of_atoms": 0.25, "formation_energy_eV_per_atom": -0.85, "structure_is_from": "the Materials Project"}, {"formula": "ZrRhGa", "space_group": "P-62m", "share_of_atoms": 0.188, "formation_energy_eV_per_atom": -0.9, "structure_is_from": "the Materials Project"}], "energy_above_that_mixture_meV_per_atom": 100}, "notes_on_the_results": {"notes": ["The formation energy is relative to hcp Mg, ω-Zr (lower in r²SCAN than its usual form), fcc Rh and α-Ga.", "No lower state came from starting with parallel or opposed spins."]}, "run_times": {"relaxation_and_ground_state": ["The learned potential PET-MAD, first guess at the structure, which DFT may not use (4 atoms): 15 s on 4 vCPUs (AMD EPYC).", "r²SCAN single point, 7 runs: from 3 s (4 atoms, 8×8×8 k-mesh, spin-polarised, light settings) to 8 s (8 atoms, 256 k-points, spin-polarised, light settings) on 4 vCPUs (AMD EPYC), summing to 39 s.", "r²SCAN relaxation, 2 runs (4 atoms, 4 steps): 5 s (8×8×8 k-mesh) and 16 s (15×15×15 k-mesh) on 4 vCPUs (AMD EPYC).", "r²SCAN single point with band energies (4 atoms, 9×9×9 k-mesh, bands at 108 k-points): 4 s on 4 vCPUs (AMD EPYC).", "Together these used 5.3 vCPU-minutes."]}}